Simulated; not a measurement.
{"material": "amorphous Sb₂₃As₇Ge₇Te₆₃", "nominal_atomic_percent": {"As": 7.0, "Ge": 7.0, "Sb": 23.0, "Te": 63.0}, "how_its_cells_were_made": "A learned potential (a NEP) cooled 6 melts of about 100 atoms (starting temperature 1200 K) at 0.7 to 2.1 K/ps, under 0.3 GPa, and another, PET-MAD, annealed them. VASP, in r²SCAN+rVV10 without spin, then relaxed each glass's atoms and volume at 0 K. The melts were cooled under a load, which was chosen to bring six trial glasses near their measured densities. So fast a quench leaves more disorder than a real glass has, and the composition may really crystallise or unmix.", "cell": "Number 3 of 6. One cell's values scatter about the glass's.", "atoms_in_the_cell": {"As": 7, "Ge": 7, "Sb": 23, "Te": 63}, "structure": {"method": "A learned potential's quench, last relaxed in r²SCAN+rVV10 by our DFT code.", "cubic_cell_side_angstrom": 15.094, "positions_angstrom": {"As": [[9.68, 11.16, 0.83], [9.18, 3.43, 10.87], [14.14, 14.9, 10.34], [4.61, 12.31, 4.47], [10.86, 4.22, 0.71], [13.48, 11.34, 9.94], [13.79, 14.04, 0.06]], "Ge": [[14.2, 6.24, 7.17], [9.21, 13.75, 7.25], [11.58, 12.79, 9.24], [7.99, 13.29, 10.74], [4.62, 8.58, 1.62], [10.71, 5.11, 7.81], [1.4, 14.01, 10.37]], "Sb": [[5.71, 1.17, 2.54], [9.23, 0.08, 0.2], [3.83, 7.54, 12.95], [14.04, 7.99, 12.26], [1.86, 1.14, 2.95], [13.65, 2.36, 5.89], [5.29, 14.46, 13.95], [14.43, 5.27, 2.82], [4.68, 13.4, 8.51], [5.98, 7.69, 4.89], [14.99, 12.68, 2.06], [8.3, 7.26, 0.75], [2.73, 5.29, 1.72], [1.14, 13.13, 6.26], [6.6, 3.24, 14.1], [12.14, 8.28, 1.54], [0.95, 0.14, 14.24], [6.85, 6.05, 8.71], [2.33, 2.63, 9.15], [1.88, 7.25, 9.33], [13.59, 12.91, 12.16], [9.79, 1.81, 8.65], [13.0, 1.08, 1.58]], "Te": [[5.85, 11.21, 6.63], [14.63, 15.08, 4.08], [9.28, 11.54, 8.88], [10.67, 14.51, 2.75], [7.89, 2.67, 1.48], [0.67, 0.93, 7.66], [2.54, 13.8, 1.6], [12.13, 13.7, 6.8], [12.23, 3.73, 3.69], [14.81, 1.65, 12.02], [11.98, 9.41, 10.84], [3.56, 0.47, 10.56], [6.57, 10.36, 13.91], [6.89, 5.35, 3.5], [11.48, 2.05, 14.32], [10.03, 6.72, 2.85], [9.81, 1.48, 4.56], [0.69, 10.15, 0.77], [11.8, 11.1, 2.46], [4.0, 14.74, 5.34], [6.78, 9.5, 2.77], [7.2, 15.05, 8.75], [2.03, 11.96, 8.78], [4.13, 1.84, 14.83], [4.43, 5.51, 7.26], [1.2, 6.96, 14.51], [11.01, 14.83, 10.79], [6.6, 3.79, 10.43], [2.81, 7.69, 3.29], [4.37, 2.73, 7.21], [10.2, 12.76, 13.91], [1.21, 9.29, 11.2], [0.48, 2.59, 0.9], [9.28, 5.25, 13.93], [1.36, 12.67, 12.66], [13.83, 11.6, 6.13], [6.84, 7.88, 12.62], [3.83, 4.76, 12.01], [5.62, 8.49, 9.84], [2.3, 11.07, 4.62], [8.3, 8.24, 6.48], [13.58, 10.08, 14.18], [5.03, 6.29, 0.25], [8.71, 3.82, 6.73], [10.0, 5.85, 10.24], [14.65, 5.53, 9.67], [4.5, 3.9, 3.68], [10.04, 9.02, 14.41], [7.43, 0.8, 12.7], [13.98, 7.96, 3.73], [3.88, 10.25, 14.73], [12.4, 3.24, 8.61], [0.5, 4.43, 5.73], [9.67, 10.11, 4.85], [11.83, 6.9, 6.29], [0.68, 8.28, 6.98], [4.04, 9.12, 7.5], [7.08, 0.66, 5.04], [8.26, 12.6, 4.97], [5.5, 12.03, 10.8], [1.11, 4.78, 12.76], [6.72, 13.67, 1.19], [13.06, 5.58, 0.12]]}}, "density": {"method": "The volume that VASP's r²SCAN+rVV10 gave after the learned potential's quench.", "known_error": "It was about 4% under the measured density in 32 chalcogenide glasses and films.", "g_per_cm3": 5.73}, "thermal_conductivity": {"method": "Calculated by the harmonic theory of Allen and Feldman, in r²SCAN+rVV10 without spin, by our plane-wave PAW DFT code. That relaxed the cell's atoms again at its volume, to 0.003 eV/Å, and found its force constants by perturbation theory, at 300 eV and Γ. They were interpolated to 4×4×4 wavevectors, with the long-ranged forces of the Born charges. A mode's diffusivity sums its couplings to the others by the heat flux, and we gave that sum's delta function a Gaussian's standard deviation of 0.28 meV, which is four spacings of the lower half of the modes. The modes have Bose–Einstein statistics, and the structure is frozen at every temperature. Anharmonicity, the long free paths of sound waves, any electrons' heat and a film's interfaces are left out.", "known_error": "It usually reads low, and it failed its check on changes. For about 35 chalcogenide glasses and films at room temperature, it gave a median of about 0.75 of the measured value, and 0.6 to 1.15 for eight in ten. Most bulk selenides read about 0.7, as did Ge₂Sb₂Te₅, the best-measured film, while one laboratory's films and two Te-rich glasses mostly read high. It followed the changes among bulk Ge–Ga–Se glasses, but among like tellurides it did worse than assuming none. Other temperatures are unchecked, and many such glasses soften or crystallise below 600 K.", "at_300_k_w_per_m_k": 0.142, "along_x_y_and_z_at_300_k_w_per_m_k": [0.155, 0.135, 0.137], "by_temperature_w_per_m_k": {"100 K": 0.133, "150 K": 0.139, "200 K": 0.141, "250 K": 0.142, "300 K": 0.142, "400 K": 0.143, "500 K": 0.143, "600 K": 0.143}}, "dielectric_response": {"method": "Perturbation theory in r²SCAN+rVV10 by our DFT code, on one shifted k-point, with the ions' part from the harmonic modes at Γ. One soft mode can dominate that part in a cell.", "known_error": "These weren't checked against measurements, and defect levels in a quenched cell's gap can inflate them. In 99 chalcogenide cells the electronic constant was a median 6% above that of a method in VASP, and the static one 9%. In this cell, the program warned that the k-points may be too few for this response.", "electronic_dielectric_constant": 20.5, "static_dielectric_constant": 41.4, "mean_born_charges_e": {"As": 0.87, "Ge": 1.98, "Sb": 3.68, "Te": -1.66}}, "notes_on_the_results": {"remarks": ["2 of the 6 melts showed Bragg peaks at first, and ended amorphous only when cooled again, faster."]}, "run_times": ["r²SCAN+rVV10 relaxation, perturbation theory with a field and Allen–Feldman sums in our DFT code (100 atoms): 3,424 s on 16 vCPUs (AMD EPYC)."]}